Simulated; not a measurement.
{"formula": "BaSrCdSb2", "space_group": "Cmc2_1", "property": "effective masses", "method": {"name": "r²SCAN+rVV10 without spin–orbit coupling or phonons, as the bare bands' conductivity masses, averaged over each edge's carriers at 300 K", "program": "The DFT code and BoltzTraP2 26.3.1", "known_error": "In our tests against HSE06 with spin–orbit coupling, r²SCAN's mean masses were 8% off for the electrons of 12 semiconductors and 13% off for the holes of nine, which were mostly too light."}, "notes": ["A carrier's mass is the harmonic mean over directions.", "The distance to the next band is the least at one k-point, among the states within 0.1 eV of the edge.", "Spin–orbit coupling on its heavy atoms can change the masses markedly.", "Coordinates of k are in the reciprocal axes of the conventional cell.", "The remaining notes are on the crystal's structure and ground state.", "Without spin–orbit coupling, a narrow gap in r²SCAN+rVV10 of a compound of Sb, Te, Hg or Tl can be too wide as well as too narrow.", "With spin–orbit coupling a gap in r²SCAN+rVV10 is usually too narrow, so it needn't be nearer the real one than the gap without."], "values": {"electron_mass_mₑ": 0.3, "electron_masses_by_direction_mₑ": {"along a": 0.13, "along c": 0.69, "along b": 0.9}, "electron_density_of_states_mass_mₑ": 0.42, "effective_density_of_conduction_states_at_300_K_per_cm3": 6.8e+18, "conduction_bottom_at": "zone-boundary point k = (0, 1, 0)", "distance_to_the_next_conduction_band_eV": 0.99, "hole_mass_mₑ": 0.44, "hole_masses_by_direction_mₑ": {"along c": 0.27, "along a": 0.46, "along b": 0.97}, "hole_density_of_states_mass_mₑ": 0.63, "effective_density_of_valence_states_at_300_K_per_cm3": 1.2e+19, "valence_top_at": "Γ", "distance_to_the_next_valence_band_eV": 0.0}, "structure": {"cell": {"a": 4.838, "b": 18.601, "c": 7.778}, "sites": [["Ba", "4a", 0, 0.2018, 0], ["Sr", "4a", 0, 0.023, 0.3094], ["Cd", "4a", 0, 0.4074, 0.1481], ["Sb", "4a", 0, 0.1669, 0.5499], ["Sb", "4a", 0, 0.4379, 0.5252]], "relaxed_in": "r²SCAN+rVV10", "starting_structure": "a calculated one, made by putting other elements into a structure from the Materials Project or the Crystallography Open Database and relaxing it with the learned potential PET-OMat"}, "ground_state": {"method": "r²SCAN+rVV10", "program": "dft", "energy_above_hull_meV_per_atom": 0, "magnetic_order": "none"}, "run_times": {"this_property": ["r²SCAN+rVV10 single point with band energies, 6 runs (10 atoms, 80 k-points): from 12 s (bands at 250 k-points) to 51 s (bands at 320 k-points) on 16 vCPUs, summing to 3.0 min.", "r²SCAN+rVV10 single point with band energies (10 atoms, 80 k-points, bands at 1 k-point): 25 s on 4 vCPUs (Intel Xeon).", "BoltzTraP2, band interpolation and Boltzmann transport (10 atoms, 5 bands, 598 irreducible k-points): 13 s on 4 vCPUs (Intel Xeon).", "Together these used 51 vCPU-minutes."]}}